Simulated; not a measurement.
{"formula": "Co2TiSi", "space_group": "Fm-3m", "property": "relaxed structure and ground state", "method": {"name": "revPBE", "program": "dft", "in_general": "The crystal is relaxed with density functional theory in a plane-wave PAW code, using revPBE, a GGA functional, with spin. DFT starts from a learned potential's guess (PET-MAD or PET-OMat) where that lies near the starting structure, and from the starting structure too where the guess goes far. A few collinear magnetic orders are tried wherever a moment survives, and the relaxation keeps the starting symmetry unless such an order lowers it. All this is at 0 K, for perfectly ordered crystals, without zero-point energy, spin–orbit coupling, a Hubbard U or long-range dispersion forces."}, "structure": {"cell": {"a": 5.781}, "sites": [["Co", "8c", 0.25, 0.25, 0.25], ["Ti", "4a", 0, 0, 0], ["Si", "4b", 0.5, 0.5, 0.5]], "relaxed_in": "revPBE", "starting_structure": "a calculated one from the Materials Project", "before_relaxation": {"space_group": "Fm-3m", "cell": {"a": 5.716}, "sites": [["Co", "8c", 0.25, 0.25, 0.25], ["Ti", "4a", 0, 0, 0], ["Si", "4b", 0.5, 0.5, 0.5]]}}, "values": {"volume_Å3_per_atom": 12.08, "density_g_per_cm3": 6.66, "formation_energy_eV_per_atom": -0.644, "band_gap_eV": 0.0, "magnetic_order": "ferromagnetic", "net_spin_moment_μB_per_formula_unit": 2.0, "largest_atomic_spin_moment_μB": 1.04}, "notes_on_the_results": {"notes": ["Relaxed Co₂TiSi: space group Fm-3m, 4 atoms in the primitive cell, 12.08 Å³ per atom, 6.66 g/cm³", "Neighbours: Co has 4 Ti at 2.50 Å, 4 Si at 2.50 Å and 6 Co at 2.89 Å. Ti has 8 Co at 2.50 Å and 6 Si at 2.89 Å. Si has 8 Co at 2.50 Å and 6 Ti at 2.89 Å.", "Formation energy: −0.644 eV per atom, from ferromagnetic hcp Co (space group P6_3/mmc), hcp Ti (space group P6_3/mmc) and Si (space group Fd-3m).", "Magnetism: ferromagnetic, with a net moment of 2.00 μB per formula unit (μ₀M = 0.483 T). The moments within atomic spheres, whose radii are about 0.4 of each atom's shortest bond and so grow with it, are Co 1.04 μB.", "This is the lowest state found from eight collinear starts. On the structure relaxed from parallel spins, rougher runs with fewer k-points give the states these energies in meV per Co, by the share of Co–Co pairs that are opposed: parallel, 0; 1/6 at 2.89 Å, +45; half at 2.89 Å (0.7 μB on Co), +72; 1/3 at 2.89 Å (0.8 μB on Co), +82. With each relaxed and with the full k-points, the best other state of short period lies 70 meV per Co higher. An order that turns over less often, as with two layers up and two down, or unevenly, as with one spin in four, lies closer to parallel spins, at +45 meV per Co in the rougher runs, but isn't counted as the best other state. The list leaves out further states, from +94 up.", "Band gap (revPBE): none, so it is a metal. Its electrons could fill whole bands, but these overlap the next by at least 0.81 eV. The density of states at the Fermi level, averaged over about 0.1 eV, is 0.25 per eV per atom. Its spin polarisation is 100%, in favour of the majority spin. It is a half-metal: the minority spin has a gap of 0.82 eV, with the Fermi level 0.58 eV above the gap's lower edge."]}, "run_times": {"this_calculation": ["revPBE single point, 9 runs: from 3 s (4 atoms, 9×9×9 k-mesh, light settings) to 21 s (16 atoms, 216 k-points, spin-polarised, light settings) on 4 vCPUs, summing to 77 s.", "revPBE relaxation, 3 runs (spin-polarised): from 9 s (4 atoms, 9×9×9 k-mesh, 6 steps) to 27 s (8 atoms, 392 k-points, 7 steps) on 4 vCPUs, summing to 45 s.", "revPBE single point, 3 runs (spin-polarised, light settings): from 4 s to 15 s (both of those: 4 atoms, 9×9×9 k-mesh) on 4 vCPUs, summing to 24 s.", "revPBE single point with band energies, 2 runs (4 atoms, 16×16×16 k-mesh, spin-polarised): 7 s (bands at 5 k-points) and 11 s (bands at 145 k-points) on 4 vCPUs (Intel Xeon).", "Together these used 11 vCPU-minutes."]}}